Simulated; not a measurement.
{"property": "XPS core-level shifts at a defect", "host": "β-Si₃N₄", "formula": "Si3N4", "space_group": "P6_3/m", "defect": "a vacancy of N", "symbol": "v_N(+1)", "charge": 1, "series": ["Core-level shifts of the host's atoms around native defects in β-Si₃N₄"], "method": "Every value is calculated by DFT, and not measured, in the plane-wave PAW program VASP 6.6.1. The cell has 168 sites, on a lattice from r²SCAN in our DFT code, with one mean-value k-point, a cutoff of 410 eV and the PAW files N and Si_GW. The start is the lowest state of this charge in an earlier search of many sites, shapes and spins, in r²SCAN and HSE06. Its relaxation is in the meta-GGA r²SCAN, as a closed shell. That state's bonds, charges and core levels are used to choose at most three atoms, within 5.5 Å of the defect. On that structure, r²SCAN, the screened hybrid HSE06 and the GGA PBEsol give each one's binding energy as the difference of two total energies (ΔSCF), without and with a whole core hole. Its electron leaves the cell, the valence electrons relax, and the atoms and the other core electrons are held. The hole has no spin, and there is no spin–orbit coupling. Such an energy holds a constant of the PAW file, so only its shift is given, from a reference in the same supercell. Our own code aligns each cell with the perfect one by its far atoms' core levels, and takes out the potential of a charged defect's images, as Kumagai and Oba's point charges (Phys. Rev. B 89, 195205) in the crystal's calculated static permittivity. Bader charges are from critic2, with the smooth valence density summed in the whole density's basins, so they can differ from all-electron ones. The warm-ups start from neutral atoms' density, which in a charged cell draws a harmless warning from VASP's mixer (BRMIX).", "definitions": "A positive shift is to a higher binding energy. It's that between two peaks of one sample, with one Fermi level, in the limit of few defects. A defect that moves the Fermi level also moves all the peaks together, which isn't counted. A charged defect's own potential is counted, with no screening by free carriers or by a nearby defect of the other sign. The initial-state part is from the Kohn–Sham core level in the ground state, and the screening part is the rest, which is negative where the electrons screen the hole better than at the reference. The final state is the one that an SCF with a closed shell reached, and there are no satellites, widths or intensities. Few atoms lie beside a dilute defect, so a shift doesn't show that its peak could be seen. A small v is a vacancy.", "lab_check": "This method missed its lab check, whose mark was a mean miss of 25%. On 36 shifts of a host's atom with one or two known bonds changed, r²SCAN's mean miss was 0.63 eV, or 56% of the measured shifts' mean size (59% in HSE06 and 52% in PBEsol). Of the 34 that were measured at 0.3 eV or more, it gave 33 the right sign and 1 almost no shift, but it gave the smaller shift of Si–H in silicon the wrong sign. All are lines of O, C, Si, Ge or As, so no metal's line was checked, and none was measured at a lone defect in a bulk crystal. They are of the same bond at a surface, at an interface or in a film, where its strain, screening and charge differ. Our shift was too large in 13 of the 14 where our defect was charged (mostly O–H), and too small in 15 of the 22 where it was neutral. On 6 shifts between two forms of a guest, mostly in heavily doped or implanted samples, r²SCAN's mean miss was 2.55 eV (89%), with every sign right. Most of that miss is from two shifts in SiO₂ between forms of opposite charge, which it made about 2.5 times too large.", "known_error": "In our tests in r²SCAN, a cell about twice as large moved 35 shifts at 16 charged defects by a mean 0.02 eV (1.5% of their mean size) and at most 0.08, and 12 shifts at 6 neutral ones by a mean 0.04 eV (6%) and at most 0.15, at a deep defect in silicon. A cutoff of 600 eV with harder PAW files for the light elements moved 20 shifts by a mean 0.01 eV (0.7%). Like atoms' core levels in the perfect cells differ by up to 0.04 eV, and mostly by under 0.01, so a shift of under 0.1 eV means little. Searching 61 defects again, with three times the random moves, found a lower state at 7 of their 183 stable charges (4%).", "notes": ["Any electrons in the empty site are counted in its neighbours' Bader charges, and can be shared out unevenly among like atoms, so only their sum is reliable.", "In our tests on a few gas molecules, the frozen core of this PAW file for Si made Si 2p shifts about 10% larger than all-electron ΔSCF's in PySCF with bonds to F or Cl, and about 20% with bonds to O."], "lines": [{"line": "Si 2p", "atom": "Si1", "which": "the Si whose bonds the defect changes most, or one of several such, which is on or near a site of its own, 1.7 Å from the nearest part of the defect", "neighbours_in_r²SCAN": "3 N at 1.72 Å", "Bader_charge_in_r²SCAN_e": 2.48, "against": "the line of Si in the perfect crystal", "shift_eV": {"r²SCAN": 0.49, "HSE06": 0.59, "PBEsol": 0.51}, "agreement_between_methods": "The three methods agree on the sign. They span 0.10 eV, or 19% of their mean size.", "parts_in_r²SCAN_eV": {"initial_state": 1.12, "screening": -0.63}, "alignment_and_images_included_in_r²SCAN_eV": 0.38, "reference_sites_in_r²SCAN": [{"neighbours": "4 N at 1.73 to 1.74 Å", "Bader_charge_e": 3.08}]}, {"line": "N 1s", "atom": "N6", "which": "of the N at and around the defect, the one with the largest initial-state shift, which is on or near a site of its own, 2.8 Å from the nearest part of the defect", "neighbours_in_r²SCAN": "3 Si at 1.72 to 1.75 Å", "Bader_charge_in_r²SCAN_e": -2.29, "against": "the line of N on the same kind of site in the perfect crystal", "shift_eV": {"r²SCAN": 0.6, "HSE06": 0.62, "PBEsol": 0.58}, "shift_from_the_mean_line_of_all_its_sites_eV": {"r²SCAN": 0.7, "HSE06": 0.72, "PBEsol": 0.68}, "agreement_between_methods": "The three methods agree on the sign. They span 0.04 eV, or 7% of their mean size.", "parts_in_r²SCAN_eV": {"initial_state": 0.85, "screening": -0.25}, "alignment_and_images_included_in_r²SCAN_eV": 0.37, "reference_sites_in_r²SCAN": [{"is_this_atom's": true, "share": 0.75, "neighbours": "3 Si at 1.73 to 1.74 Å", "Bader_charge_e": -2.31, "shift_from_the_mean_eV": 0.1}, {"share": 0.25, "neighbours": "3 Si at 1.73 Å", "Bader_charge_e": -2.31, "shift_from_the_mean_eV": -0.3}]}], "structure_in_r²SCAN": {"shape": "A 3-fold site of N is empty. The empty site of N is of kind 2 of 2, which has 3 Si at 1.73 Å in the perfect crystal.", "largest_force_eV_per_Å": 0.02, "nearest_and_most_shifted_atoms": {"columns": "atom, x, y and z (Å from the defect's middle), Bader charge (e), and initial-state shift (eV; N 1s and Si 2p) from its own site in the perfect crystal, or for one of the defect's own atoms from its reference", "rows": ["Si1 -1.378 1.043 -0.001 +2.48 +1.12", "Si2 -0.215 -1.718 -0.001 +2.49 +1.12", "Si3 1.599 0.675 -0.001 +2.50 +1.12", "N4 1.370 -2.388 -0.001 -2.29 +0.85", "N5 -2.754 0.008 -0.001 -2.29 +0.85", "N6 1.384 2.382 -0.001 -2.29 +0.85", "N7 -1.378 1.973 1.447 -2.30 +0.75", "N8 -1.378 1.973 -1.448 -2.30 +0.75", "N9 -1.020 -2.181 1.447 -2.30 +0.76", "N10 2.400 0.208 1.447 -2.30 +0.76", "N11 2.400 0.208 -1.449 -2.30 +0.76", "N12 -1.020 -2.181 -1.449 -2.30 +0.76", "N13 0.000 0.000 2.847 -2.31 +0.62", "N14 0.000 0.000 -2.848 -2.31 +0.62", "Si15 -1.385 1.035 2.911 +3.09 +0.47", "Si16 1.589 0.682 2.912 +3.09 +0.47"]}, "primitive_cell_Å": ["0.0000 0.0000 -2.9061", "3.8027 -6.5865 0.0000", "-7.6055 0.0000 0.0000"], "supercell_matrix": [[0, 2, 1], [0, 1, -1], [-4, -1, 0]], "nearest_image_Å": 13.2}, "run_times": ["r²SCAN relaxation in VASP, with core levels and a triplet's single point (167 atoms): 725 s on 16 vCPUs (Intel Xeon).", "r²SCAN relaxation of the perfect cell in VASP, with core levels and Bader charges (168 atoms): 447 s on 16 vCPUs (AMD EPYC).", "r²SCAN single point in VASP, and its Bader charges in critic2, 2 runs (167 to 168 atoms): 222 to 265 s each on 16 vCPUs (AMD EPYC, Intel Xeon).", "r²SCAN single points without a core hole and with each, in VASP, from a semilocal warm-up, 3 runs (167 to 168 atoms): 382 to 740 s each on 16 vCPUs (AMD EPYC).", "HSE06 single point without a core hole, in VASP, from a semilocal warm-up, 2 runs (167 to 168 atoms): 633 to 684 s each on 16 vCPUs (AMD EPYC, Intel Xeon).", "HSE06 single point with a core hole, in VASP, from a semilocal warm-up, 5 runs (167 to 168 atoms): 758 to 989 s each on 16 vCPUs (AMD EPYC, Intel Xeon).", "PBEsol single points without a core hole and with each, in VASP, from a semilocal warm-up, 3 runs (167 to 168 atoms): 148 to 365 s each on 16 vCPUs (AMD EPYC, Intel Xeon).", "PBEsol single point without a core hole, in VASP, from a semilocal warm-up (168 atoms): 168 s on 16 vCPUs (AMD EPYC)."]}